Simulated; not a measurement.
{"formula": "FeSe", "space_group": "P4/nmm", "property": "barrier to an ion's migration", "of": {"ion": "Fe", "charge": 2, "mechanism": "vacancy", "path": "the easiest"}, "method": {"name": "r²SCAN+rVV10 in a supercell, on paths from nudged elastic bands in the learned potential PET-OMat", "program": "The DFT code, with UPET 0.3.1 and ASE 3.30 for the paths", "known_error": "For doubly charged ions in magnets we have compared only two barriers with measurements, and r²SCAN+U was within the measured range for Co in CoO, and 0.4 eV above it for Ni in NiO, where half of that came from a saddle that ended in a higher electronic state."}, "notes": ["For such a defect a potential can be much farther from DFT than for a simple ion in a salt.", "The remaining notes are on the crystal's structure and ground state.", "In square sheets of Fe in tetrahedra, r²SCAN gives moments that are too large, and often a gap. Real crystals with such sheets are mostly metals, with smaller moments or, as in FeSe and LiFeAs, no magnetic order.", "r²SCAN+rVV10 can choose the wrong magnetic order, or give one to a crystal that really has none."], "caution": "The crystal's structure or ground state is in some doubt; see the notes after the results.", "values": {"barrier_eV": null}, "structure": {"origin_choice": 2, "cell": {"a": 3.91, "c": 5.496}, "sites": [["Fe", "2a", 0.75, 0.25, 0], ["Se", "2c", 0.25, 0.25, 0.2609]], "relaxed_in": "r²SCAN+rVV10", "starting_structure": "a measured one from the Crystallography Open Database"}, "ground_state": {"method": "r²SCAN+rVV10", "program": "dft", "energy_above_hull_meV_per_atom": 0, "magnetic_order": "antiferromagnetic"}, "notes_on_the_results": {"notes": ["No barrier is given, since with the charge of Fe as a simple ion, the vacancy's supercell has no gap left, so either that isn't its charge, a level of the vacancy's own is partly filled, or the supercell is too small.", "The search ran in the learned potential PET-OMat, in a supercell of 64 atoms that repeats every 11.1 Å, with the crystal's lattice held. The vacancy is made by removing Fe²⁺, against a uniform background charge.", "Energies are counted from the vacancy's lowest form, and the potential's values, in the same supercell, are in brackets. Those values and all of the potential's other figures below come from structures that the potential relaxed and DFT didn't. The hop calculated in r²SCAN+rVV10 is one of 2.76 Å along ⟨110⟩, with its saddle at 1.27 eV (0.82).", "DFT's steps broke off before they had settled the saddle at 1.27 eV, so that energy is only the last step's, and is no result. The potential's own energies, on structures that it relaxed and DFT didn't, give 0.82 eV in this supercell. Taken as they stand, DFT's give a path in the ab plane at 1.27 eV. That figure comes from a run that broke down, so it is no result.", "In the supercell the potential has 0.82 eV for the saddle that limits its own easiest path, and on the same structures, with no atom moved, a second potential, MACE-MPA-0, has 0.61 eV.", "The remaining notes are on the crystal's structure and ground state.", "Its volume ends 7% larger than in the measured structure from which it began, which is beyond the usual error.", "Only estimates put some other structures of this formula higher, so one may still be lower. They rest partly on a stored DFT result in the DFT code's r²SCAN, shifted by a fit to the scale of the DFT code's r²SCAN+rVV10, and partly on structures that a learned potential relaxed, and DFT didn't.", "In its magnetic order, a distortion strains the crystal by up to 2.6%, which is averaged out in the structure that is given."]}, "run_times": {"this_property": ["The learned potential PET-OMat, relaxations and nudged elastic bands for a vacancy's hops, then single points of the smaller cell in MACE-MPA-0 (63 atoms, at least 4 paths, minima and saddles relaxed again with 319 atoms): 5.2 min on 16 vCPUs (AMD EPYC).", "The learned potential PET-OMat, finite-difference Hessian to precondition DFT's steps, 2 runs (63 atoms): 58 to 60 s each on 4 vCPUs (AMD EPYC).", "r²SCAN+rVV10 single point, 14 runs (63 atoms, 9 k-points, spin-polarised, charged cell): 86 s to 3.8 min each on 16 vCPUs (AMD EPYC), summing to 33 min.", "Together these used 10 vCPU-hours."]}}